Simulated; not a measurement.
{"formula": "Pd5Au2Ga", "space_group": "I4/mmm", "property": "electric field gradients and quadrupole couplings", "method": {"name": "r²SCAN", "program": "our DFT code", "known_error": "These runs use our DFT code's usual PAW data, as the ground state did."}, "notes": ["The gradients are for atoms at rest. Vzz is the tensor's principal value of largest size. A coupling is the size of eQVzz/h, for the isotope's tabulated quadrupole moment Q (Stone, IAEA, INDC(NDS)-0833, 2021). A site's number counts its element's sites in the structure's order.", "Spin–orbit coupling is left out, which can move the gradients at and beside Au. In our tests it moved some heavy elements' by next to nothing, and Bi's in Bi₂Se₃ by over half.", "The gradients are those of the magnetic state, whose order, uneven filling of the orbitals or slight distortion can give a site a gradient or an asymmetry that the structure's symmetry forbids. Where it makes a site's atoms differ, the largest is given. An NQR line leaves out the hyperfine field of that order, which would split it."], "caution": "Some of these results are doubtful; see the notes after them.", "structure": {"cell": {"a": 4.028, "c": 15.187}, "sites": [["Pd", "2a", 0, 0, 0], ["Pd", "8g", 0, 0.5, 0.1173], ["Au", "4e", 0, 0, 0.2498], ["Ga", "2b", 0, 0, 0.5]], "relaxed_in": "r²SCAN", "starting_structure": "a calculated one from the Alexandria database"}, "values": {"sites": {"Pd1": {"Vzz_1e21_V_per_m2": -3.35, "asymmetry": 0.0, "isotope": "105Pd", "quadrupole_coupling_size_MHz": 53.5, "highest_NQR_line_MHz": 16.0}, "Pd2": {"Vzz_1e21_V_per_m2": -2.32, "asymmetry": 0.19, "isotope": "105Pd", "quadrupole_coupling_size_MHz": 37.1, "highest_NQR_line_MHz": 11.1}, "Au": {"Vzz_1e21_V_per_m2": 1.74, "asymmetry": 0.0, "Vzz_axis": "along c", "isotope": "197Au", "quadrupole_coupling_size_MHz": 23.0, "highest_NQR_line_MHz": 11.5}, "Ga": {"Vzz_1e21_V_per_m2": -1.37, "asymmetry": 0.0, "isotope": "69Ga", "quadrupole_coupling_size_MHz": 5.67, "highest_NQR_line_MHz": 2.83}}}, "ground_state": {"method": "r²SCAN", "program": "our DFT code", "energy_above_hull_meV_per_atom": 16, "magnetic_order": "ferromagnetic", "kind_of_order_is_decided_in_this_method": false}, "notes_on_the_results": {"notes": ["By Löwdin's projections in our DFT code, Au's d orbitals hold 9.72 electrons, and dxy + dx²−y² − (dxz + dyz)/2 − dz² is 0.00, with z along the axis of Vzz. These counts move charge from anions to cations, so they compare only between sites with like neighbours, and to about 0.03 electron. A positive imbalance makes Vzz more positive, but uneven p orbitals, which aren't counted, often outweigh it.", "The gradient at Pd1 and Pd2 is what is left of large parts that cancel. In our repeats of gradients over 0.3 × 10²¹ V/m² that passed our other checks, our DFT code's and VASP's sizes differed by over a quarter at 3 of 36 sites of Pd.", "The gradient at Au is less sure than the known error says. Those of linear gold(I) were 11 to 38% too small, and those of square-planar gold(III) up to 1.9 mm/s off, most of all where the measured one is near zero.", "At Pd1, Pd2 and Ga, a coarser mesh of k-points may change the gradient by up to a quarter, or by 0.04 × 10²¹ V/m² where it is small.", "The remaining notes are on the crystal's structure and ground state.", "The magnetic order is undecided, since the lowest states are too close to rank with confidence. DFT often gives a metal weak moments that the real one lacks, so this one's may not be real.", "We don't give the band gap with spin–orbit coupling, which is in doubt."]}, "run_times": {"this_property": ["Our DFT code, r²SCAN single point with electric field gradients (8 atoms, 3,087 k-points, spin-polarised): 52 s on 16 vCPUs (Intel Xeon).", "Our DFT code, r²SCAN single point with electric field gradients on a coarser k-mesh as a check (8 atoms, 1,728 k-points, spin-polarised): 3.3 min on 4 vCPUs (Intel Xeon).", "Our DFT code, r²SCAN single point (8 atoms, 800 k-points, spin-polarised): 90 s on 4 vCPUs (AMD EPYC).", "Together these used 33 vCPU-minutes."]}}